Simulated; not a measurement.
{"formula": "Nd3IrO7", "space_group": "Pm", "property": "effective masses", "method": {"name": "r²SCAN without spin–orbit coupling or phonons, as the bare bands' conductivity masses, averaged over each edge's carriers at 300 K", "program": "Our DFT code and BoltzTraP2 26.3.1", "known_error": "We have no test on magnets or on bands as narrow as its electrons' and holes', whose masses depend strongly on the functional, and whose real carriers often hop as small polarons."}, "notes": ["A carrier's mass is the harmonic mean over directions.", "The distance to the next band is the least at one k-point, among the states within 0.1 eV of the edge.", "Spin–orbit coupling on its heavy atoms can change the masses markedly.", "Real 4f levels, which are left out, can lie within the gap, and then take the place of a band edge.", "The moments are held in their order, which a real crystal may have lost at 300 K. Another order, even of nearly the same energy, can halve or double a heavy mass.", "Values are capped at 50 mₑ. A heavier mass is only rough, and the interpolation's noise can make it far too light.", "The remaining notes are on the crystal's structure and ground state.", "The crystal's structure is within 0.1 Å of space group Amm2.", "Nd is calculated as trivalent, with its 4f electrons held in the core, so their moment and levels are left out. Its PAW file is pslibrary's, regenerated with an added f projector that was set by agreement with VASP.", "The ground state's values with spin–orbit coupling are our DFT code's without it, plus the changes that VASP finds in r²SCAN, since our DFT code can't add it with our PAW files that hold 4f electrons in the core.", "The magnetic orders were compared without spin–orbit coupling, which is strong on Ir, and can change which is lowest.", "r²SCAN can choose the wrong magnetic order, or give one to a crystal that really has none."], "caution": "Some of these results are doubtful; see the notes after them.", "structure": {"cell": {"a": 6.606, "b": 7.492, "c": 6.698, "beta": 110.81}, "sites": [["Nd", "1a", 0, 0, 0], ["Nd", "1a", 0.4352, 0, 0.5621], ["Nd", "1b", 0.0528, 0.5, 0.1584], ["Nd", "1b", 0.6064, 0.5, 0.6171], ["Nd", "2c", 0.5565, 0.2473, 0.1203], ["Ir", "2c", 0.0186, 0.2515, 0.5791], ["O", "1a", 0.1075, 0, 0.6736], ["O", "1a", 0.3678, 0, 0.1992], ["O", "1a", 0.6266, 0, 0.9233], ["O", "1b", 0.4219, 0.5, 0.2477], ["O", "1b", 0.6735, 0.5, 0.9757], ["O", "1b", 0.922, 0.5, 0.4829], ["O", "2c", 0.0653, 0.2918, 0.8829], ["O", "2c", 0.3128, 0.2959, 0.6135], ["O", "2c", 0.7093, 0.2095, 0.5226], ["O", "2c", 0.9519, 0.2114, 0.2642]], "relaxed_in": "r²SCAN", "starting_structure": "a calculated one from the Materials Project"}, "values": {"electron_mass_mₑ": 15, "electron_masses_by_direction_mₑ": {"at 3° from a": 5.9, "along b": 49, "at 3° from the normal to the ab plane": "over 50"}, "electron_density_of_states_mass_mₑ": 8.0, "effective_density_of_conduction_states_at_300_K_per_cm3": 5.7e+20, "distance_to_the_next_conduction_band_of_its_spin_eV": 0.17, "hole_mass_mₑ": 3.4, "hole_masses_by_direction_mₑ": {"at 2° from c": 2.1, "along b": 3.3, "at 2° from the normal to the bc plane": 9.7}, "hole_density_of_states_mass_mₑ": 4.1, "effective_density_of_valence_states_at_300_K_per_cm3": 2.1e+20, "distance_to_the_next_valence_band_of_its_spin_eV": 0.05}, "ground_state": {"method": "r²SCAN", "program": "our DFT code", "energy_above_hull_meV_per_atom": 10, "magnetic_order_without_4f_moments": "antiferromagnetic"}, "notes_on_the_results": {"notes": ["Electrons: 5.94 mₑ at 3° from a, 49.1 along b and 86 at 3° from the normal to the ab plane, with a harmonic mean of 15.0. Their density-of-states mass, with all bands and valleys, is 8.04 mₑ. At the edge's own wavevector, the next band of its spin lies 0.31 eV higher. Among the states within 0.1 eV of the edge, that vertical distance falls to about 0.17 eV.", "The gap of these bands, 0.24 eV, is well under HSE06's, 1.37, but HSE06 can overstate the gaps of such compounds, so either may be the nearer.", "The real crystal may be a metal, without these band edges.", "The magnetic cell is twice as large as the crystal's primitive cell. That folds the bands, so the next band can be the same one, brought from another wavevector.", "The remaining notes are on the crystal's structure and ground state.", "The crystal's relaxation began in space group Cmcm with 22 atoms in the primitive cell, and didn't keep that symmetry.", "The crystal lies 10 meV per atom above another structure of this formula, one from the Materials Project in space group P2_1/c.", "The pattern of the opposed spins is in doubt, since the order that was lowest in rougher runs seems to lack a change of structure by which the ground state gained.", "The ground state's band edges weren't searched for again with spin–orbit coupling, so its gap with that may be too wide.", "Without a U, the gap in r²SCAN of a compound with moments on an open d shell can be several times too narrow.", "By the formula's charges, its Ir has four 5d electrons, and in an octahedron spin–orbit coupling usually leaves such an ion with no moment (J = 0). So the real crystal may well have no moments on Ir, and no order of them. In our tests K₂OsBr₆ and Ba₂YIrO₆ kept their moments even with the coupling, though both are really non-magnetic (Warzanowski et al., doi:10.1103/PhysRevB.108.125120, 2023; and Hammerath et al., arXiv:1707.06027, 2017)."]}, "run_times": {"this_property": ["Our DFT code, r²SCAN single point with band energies, 8 runs (44 atoms, 192 k-points, spin-polarised): from 3.7 min (bands at 1 k-point) to 9.4 min (bands at 220 k-points) on 16 vCPUs (AMD EPYC), summing to 56 min.", "BoltzTraP2, band interpolation and Boltzmann transport (44 atoms, 14 bands, 232 irreducible k-points): 6 s on 4 vCPUs (Intel Xeon).", "Together these used 15 vCPU-hours."]}}